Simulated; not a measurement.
{"formula": "Tl2(SeH)I", "space_group": "P2_1/m", "property": "relaxed structure and formation energy", "method": {"name": "r²SCAN+rVV10", "program": "our DFT code"}, "notes": ["A learned potential took the relaxation's first steps, and DFT finished it. No distortion of lower symmetry was looked for, except any that an order of spins or orbitals brings, so the crystal may be unstable against one.", "The values with spin–orbit coupling rest on a further run, with no atom moved. All the others leave it out. In our tests on six compounds, our DFT code and VASP differed by 0.01 eV per atom on average in the coupling's effect on the formation energy.", "The hull is built from a list of measured and predicted phases of these elements, in the same method. Most of those were relaxed by a learned potential and then loosely by DFT, which in a few left the potential's cell as it was.", "Without spin–orbit coupling, which lowers free atoms of Tl, Pb, Bi and Po, the cohesive energy is too high.", "The formation energy leaves out zero-point energy, which matters with so much hydrogen.", "A label such as Tl1 counts that element's sites, in the structure's order.", "Our list of phases has no other structure of this formula, so none was compared.", "Without spin–orbit coupling, the gap in r²SCAN+rVV10 of a halide of Tl or Pb is typically about 10% too narrow.", "With spin–orbit coupling a gap in r²SCAN+rVV10 is usually too narrow, so it needn't be nearer the real one than the gap without."], "structure": {"cell": {"a": 6.687, "b": 4.85, "c": 9.454, "beta": 108.09}, "sites": [["Tl", "2e", 0.2109, 0.25, 0.0595], ["Tl", "2e", 0.2252, 0.25, 0.4993], ["H", "2e", 0.9355, 0.25, 0.7079], ["Se", "2e", 0.7127, 0.25, 0.7028], ["I", "2e", 0.7289, 0.25, 0.2008]], "relaxed_in": "r²SCAN+rVV10", "before_relaxation": {"source": "a calculated one from the Alexandria database", "space_group": "P2_1/m", "cell": {"a": 7.044, "b": 4.943, "c": 9.723, "beta": 110.22}, "sites": [["Tl", "2e", 0.2354, 0.25, 0.0589], ["Tl", "2e", 0.237, 0.25, 0.493], ["H", "2e", 0.9308, 0.25, 0.7189], ["Se", "2e", 0.7145, 0.25, 0.7088], ["I", "2e", 0.7423, 0.25, 0.2105]]}}, "values": {"formation_energy_eV_per_atom": -0.425, "energy_above_hull_meV_per_atom": 14, "cohesive_energy_eV_per_atom": 2.66, "band_gap_eV": 1.87, "gap_is_direct": true, "least_direct_gap_eV": 1.87, "density_g_per_cm3": 7.01, "volume_Å3_per_atom": 29.15, "magnetic_order": "none", "formation_energy_with_spin_orbit_eV_per_atom": -0.365, "band_gap_with_spin_orbit_eV": 1.59, "least_direct_gap_with_spin_orbit_eV": 1.6, "dimensions_of_bonding": 3, "is_polar": false, "nearest_neighbours_Å": {"H–Se": 1.48, "Tl–Se": 3.19, "H–I": 3.23}, "neighbours": {"Tl1": "2 Se at 3.24 Å, 3 I (1 at 3.30 and 2 at 3.57 Å) and 2 Tl at 3.62 Å [1 more I at 3.85 Å]", "Tl2": "3 Se (2 at 3.19 and 1 at 3.23 Å) and 3 I (1 at 3.63 and 2 at 3.67 Å)", "H": "1 Se at 1.48 Å, facing 2 I at 3.23 Å (Se–H···I 128°, beyond van der Waals contact)", "Se": "1 H at 1.48 Å and 5 Tl (2 at 3.19, 1 at 3.23 and 2 at 3.24 Å)", "I": "2 H at 3.23 Å (bonded to other atoms) and 6 Tl at 3.30 to 3.67 Å"}, "lowest_mixture_of_other_formulas": [{"formula": "TlI", "space_group": "Cmcm", "share_of_atoms": 0.4, "formation_energy_eV_per_atom": -0.724, "structure_is_from": "the Materials Project"}, {"formula": "TlSe", "space_group": "I4/mcm", "share_of_atoms": 0.4, "formation_energy_eV_per_atom": -0.371, "structure_is_from": "the Materials Project"}, {"formula": "H2", "space_group": "I4/mmm", "share_of_atoms": 0.2, "formation_energy_eV_per_atom": -0.004, "structure_is_from": "the Materials Project"}], "energy_above_that_mixture_meV_per_atom": 14}, "notes_on_the_results": {"notes": ["Through its 2 Se and 3 I, Tl1 shares edges with 8 Tl, and corners with 7 Tl (Tl–I/Se–Tl 105 to 169°). Through its 3 Se and 3 I, Tl2 shares edges with 10 Tl, and corners with 7 Tl (Tl–I/Se–Tl 105 to 169°).", "The formation energy is relative to hcp Tl, H₂ molecules, trigonal Se and solid I₂.", "No moments survive from a start with parallel spins.", "The band gap is direct, at a point near k = (0.47, 0.39, 0.01). Here k is in the reciprocal axes of the conventional cell."], "on_the_method": {"known_error": "On compounds with a large volume per atom in our tests, it missed measured formation enthalpies by 0.06 eV per atom and volumes by 1.7% on average. Its competing phases and elements may have used any of our builds. Put on one zero, their energies agreed within 0.13 meV per atom in nine of ten, but about one magnetic run in fifty ended in another state."}}, "run_times": {"relaxation_and_ground_state": ["The learned potential PET-MAD, first guess at the structure, which DFT may not use (10 atoms): 17 s on 4 vCPUs (Intel Xeon).", "Our DFT code, r²SCAN+rVV10 single point, 2 runs (10 atoms): 5 s (24 k-points) and 27 s (36 k-points, spin-polarised) on 4 vCPUs.", "Our DFT code, r²SCAN+rVV10 relaxation, 2 runs (10 atoms): 10 s (120 k-points, 2 steps) and 12 s (36 k-points, 9 steps) on 16 vCPUs (Intel Xeon).", "Our DFT code, r²SCAN+rVV10 single point with band energies, 2 runs (10 atoms, 36 k-points): 8 s (bands at 67 k-points) and 16 s (bands at 98 k-points) on 16 vCPUs (Intel Xeon).", "Our DFT code, r²SCAN+rVV10 single point with band energies (10 atoms, 36 k-points, bands at 40 k-points): 9 s on 4 vCPUs (AMD EPYC).", "Our DFT code, r²SCAN+rVV10+SOC single point with band energies, 2 runs (10 atoms, 24 k-points): 12 s (bands at 13 k-points) and 17 s (with a search for the band edges over many further k-points) on 16 vCPUs (Intel Xeon).", "Together these used 24 vCPU-minutes."]}}